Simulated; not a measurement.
{"formula": "Ce2CoGa9Ge2", "space_group": "P4/nmm", "property": "magnetic ground state among collinear orders", "method": {"name": "r²SCAN", "program": "dft", "known_error": "On compounds of Ce, Yb and the actinides in our tests, it told rightly whether a magnet has a net moment or is an antiferromagnet in 29 of 41, and gave moments to 30 of 43 that have no magnetic order."}, "notes": ["The moments are spins alone, and a site's is that within a sphere whose radius is about 0.4 of its atom's shortest bond.", "r²SCAN leaves the 4f electron of trivalent Ce at the Fermi level, which can make an insulator a metal. A partly filled 4f shell has several states in r²SCAN, and a calculation can end in one that is up to 0.1 eV per atom above the lowest. r²SCAN puts the magnetic metals Cr, Fe and Co too low in energy beside many of their compounds, so one that has been made can seem unstable, most of all where that element is among its competing phases.", "r²SCAN can give a metal moments that are too large, or that the real one lacks, and can choose the wrong order.", "The moment on Ce is the spin alone, without the orbital moment, which opposes the spin and is usually larger."], "caution": "Some of these results are doubtful; see the notes after them.", "values": {"magnetic_order": "antiferromagnetic", "kind_of_order_is_decided_in_this_method": true, "net_moment_μB_per_formula_unit": 0.0, "site_moments_μB": {"Ce": [0.74, -0.74]}, "list_of_orders": [{"order": "the ground state's order (spins opposed in all of the Ce–Ce pairs at 4.20 Å, none at 7.32 Å and all at 7.60 Å)", "energy_meV_per_magnetic_atom": -13.3}, {"order": "spins opposed in all of the Ce–Ce pairs at 4.20 Å, none at 7.32 Å and none at 7.60 Å", "energy_meV_per_magnetic_atom": -12.0}, {"order": "spins opposed in all of the Ce–Ce pairs at 4.20 Å, all at 7.32 Å and none at 7.60 Å", "energy_meV_per_magnetic_atom": -11.2}, {"order": "spins opposed in all of the Ce–Ce pairs at 4.20 Å, all at 7.32 Å and all at 7.60 Å", "energy_meV_per_magnetic_atom": -10.1}, {"order": "parallel spins", "energy_meV_per_magnetic_atom": 0}]}, "structure": {"origin_choice": 2, "cell": {"a": 5.937, "c": 14.895}, "sites": [["Ce", "4f", 0.75, 0.25, 0.2449], ["Co", "2a", 0.75, 0.25, 0], ["Ga", "2c", 0.25, 0.25, 0.3472], ["Ga", "8j", 0.0141, 0.0141, 0.9151], ["Ga", "8j", 0.0297, 0.0297, 0.5838], ["Ge", "2c", 0.25, 0.25, 0.1829], ["Ge", "2c", 0.25, 0.25, 0.7689]], "relaxed_in": "r²SCAN", "starting_structure": "a measured one from the Crystallography Open Database"}, "ground_state": {"method": "r²SCAN", "program": "dft", "energy_above_hull_meV_per_atom": 40}, "notes_on_the_results": {"notes": ["By their coarse meshes of k-points, the list's energies can be several meV off.", "Spins are opposed in all of the Ce–Ce pairs at 4.20 Å and in none at 5.94 Å.", "This is the lowest state found from 14 collinear starts. The list's distances and energies, per Ce, are from rougher runs with fewer k-points, on the structure relaxed from parallel spins. With the two compared states relaxed and with the full k-points, this state lies 11.9 meV per Ce below parallel spins. The list leaves out further states, from −7.1 up."]}}